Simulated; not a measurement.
{"formula": "MgTi4Ru5", "space_group": "P4/mmm", "property": "orbital make-up of the electronic states", "method": {"name": "r²SCAN, with Löwdin's projections of the states", "program": "our DFT code", "known_error": "In our tests on 61 crystals, our DFT code and VASP agreed within 0.05 eV on a centre and 1 point on a share nine times in ten, but another choice of orbitals often changes a share by 10 to 60% of itself, and typically moves a centre by 0.1 eV, or by 0.3 for an early metal's d and 0.7 for a metal's p."}, "notes": ["Our DFT code projects the states on free atoms' orbitals, made orthogonal by Löwdin's method, and our own script averages over energy, so counts and shares are approximate.", "A shell's centre is the mean energy of the middle 80% of its filled states, over all its element's atoms, and its marks are the means around their 10% and 90% points. Its count includes its share of the bonds, so a formally empty shell has one too.", "Energies are from the Fermi level, and states are counted down to −12 eV, or −17 for Ti 3d. A shell may have gaps between its marks, so its centre is a mean and needn't be a level. Weight in a distant band can pull a mark far out, and the centre too.", "Densities of states are of both spins, and are converged to about 5%, except beside narrow peaks and in dips. Those at the Fermi level are averaged over about 0.1 eV, so beside a steep edge they take in its tail.", "The rest of the states lies in shells that aren't named, such as most elements' outer s, or in no orbital, as between the atoms. Most metals' empty p shells aren't projected on, so their neighbours' counts and shares take in part of that weight."], "structure": {"cell": {"a": 3.069, "c": 15.442}, "sites": [["Mg", "1a", 0, 0, 0], ["Ti", "2g", 0, 0, 0.1983], ["Ti", "2g", 0, 0, 0.3995], ["Ru", "1d", 0.5, 0.5, 0.5], ["Ru", "2h", 0.5, 0.5, 0.1102], ["Ru", "2h", 0.5, 0.5, 0.3042]], "relaxed_in": "r²SCAN", "starting_structure": "a calculated one from the Alexandria database"}, "values": {"filled_shells": {"Ti 3d": {"electrons_per_atom": 2.8, "centre_eV": -2.34, "lower_mark_eV": -4.1, "upper_mark_eV": -0.7}, "Ru 4d": {"electrons_per_atom": 7.5, "centre_eV": -2.38, "lower_mark_eV": -4.0, "upper_mark_eV": -0.8}}, "states_at_the_fermi_level_per_eV_per_atom": 0.43, "mean_states_per_eV_per_atom_in_ranges_from_the_fermi_level": {"−1.5 to 0 eV": 1.01, "−0.3 to 0 eV": 0.46, "0 to 0.3 eV": 0.33, "0 to 1.5 eV": 0.47}, "shares_at_the_fermi_level_percent": {"Ru 4d": 37, "Ti 3d": 33, "the rest": 30}, "states_at_the_fermi_level_per_eV_per_atom_of_its_element": {"Ti 3d": 0.35, "Ru 4d": 0.32}}, "ground_state": {"method": "r²SCAN", "program": "our DFT code", "energy_above_hull_meV_per_atom": 12, "magnetic_order": "none"}, "notes_on_the_results": {"notes": ["Within 1.5 eV of the Fermi level the density of states, per eV and atom and averaged over about 0.1 eV, is highest (1.88) at the upper end of that range. Within 1.5 eV of the Fermi level it is lowest (0.21) at +0.65 eV."]}, "run_times": {"this_property": ["Our DFT code, r²SCAN single point with density of states (10 atoms, 432 k-points, 2,205-point k-mesh for the density of states): 15 s on 16 vCPUs (AMD EPYC)."]}}